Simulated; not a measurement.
{"formula": "C8H2O4F4·2H2O", "space_group": "P2_1/c", "property": "Bader charges", "method": {"name": "r²SCAN+rVV10, with Bader's analysis of the density", "program": "our DFT code", "known_error": "In our tests on over 100 crystals, our DFT code's and VASP's mean charges of an element differed by 0.01 e in the median, and by about 0.3 e at most, in perchlorates, where our DFT code's match a calculation with all the electrons."}, "notes": ["Sites are numbered by element in the order of the structure's list, and are given only where an element's atoms differ by 0.05 e or more.", "A Bader charge is not an oxidation state: in a salt it's usually smaller, and in an alloy it also counts how the atoms share the space.", "Our own script averages the atoms' charges, and gives any maximum of the density on a bond between two like atoms of a non-metal or metalloid to those atoms.", "The remaining notes are on the crystal's structure and ground state.", "In a crystal of molecules, the gap in r²SCAN+rVV10 was typically 35 to 45% narrower than by G₀W₀ in our tests."], "caution": "The crystal's structure or ground state is in some doubt; see the notes after the results.", "values": {"mean_charges_e": {"C": 0.78, "H": 0.65, "O": -1.24, "F": -0.67}, "charges_of_unlike_sites_e": {"C1": 0.62, "C2": 0.08, "C3": 0.64, "C4": 1.77}, "mean_basin_volumes_Å3": {"C": 7.6, "H": 1.6, "O": 16.5, "F": 14.5}}, "structure": {"cell": {"a": 8.795, "b": 8.168, "c": 6.436, "beta": 100.37}, "sites": [["C", "4e", 0.0317, 0.0631, 0.2012], ["C", "4e", 0.1207, 0.5212, 0.3817], ["C", "4e", 0.1492, 0.0407, 0.0869], ["C", "4e", 0.2484, 0.5352, 0.2586], ["H", "4e", 0.332, 0.6643, 0.0562], ["H", "4e", 0.4584, 0.2174, 0.9612], ["H", "4e", 0.4781, 0.1312, 0.6138], ["O", "4e", 0.2315, 0.6518, 0.1195], ["O", "4e", 0.3582, 0.06, 0.7896], ["O", "4e", 0.4661, 0.7065, 0.963], ["F", "4e", 0.0707, 0.1251, 0.3951], ["F", "4e", 0.2923, 0.0772, 0.1824]], "relaxed_in": "r²SCAN+rVV10", "starting_structure": "a measured one from the Crystallography Open Database"}, "ground_state": {"method": "r²SCAN+rVV10", "program": "our DFT code", "energy_above_hull_meV_per_atom": 213, "magnetic_order": "none"}, "notes_on_the_results": {"notes": ["The remaining notes are on the crystal's structure and ground state.", "The crystal's relaxation moved far from the starting structure.", "Its volume ends 7% smaller and its cell's c ends 12% shorter than in the measured structure from which it began. The calculation leaves out thermal and zero-point expansion."]}, "run_times": {"this_property": ["Our DFT code, r²SCAN+rVV10 single point with Bader charges (48 atoms, 90 k-points): 16 s on 16 vCPUs (AMD EPYC)."]}}